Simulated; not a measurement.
{"formula": "SrZnSi2", "space_group": "Cmcm", "property": "optical response and colour of a metal", "method": {"name": "r²SCAN", "program": "dft", "known_error": "In our tests on 21 metals, its reflectance near 633 nm missed the measured one by 4 percentage points in the median, but by 19 to 28 in copper, TiN and AuAl₂, and in an earlier test by 38 in VN."}, "notes": ["The spectrum is that of independent particles, without local fields or spin–orbit coupling. The free electrons' damping isn't calculated, but taken as 0.1 eV. The transitions between bands are smeared by 0.1 eV, and their lifetimes, which would smooth peaks and dips, are left out.", "A reflectance is a flat surface's at normal incidence, and the colour is that of its mirror reflection in daylight. They and ε are means over polarisations. The film is free-standing and has that mean ε, and the sunlight is AM1.5G. The sphere is far smaller than the wavelength, and a value for a range is a mean over photon energy. The dip is the lowest clear local minimum from 390 to 750 nm, and its place is only rough.", "The lowest plasmon is taken as the first energy at which ε₁ rises through zero with an ε₂ under 2, or under 5 if that zero is sharp. The strongest peak of energy loss can lie far higher. Over 8 eV ε₁ often grazes zero, so the plasmon can be many eV wide, and another zero could have counted. Its energy hasn't been tested against measurement."], "structure": {"cell": {"a": 4.567, "b": 17.519, "c": 4.114}, "sites": [["Sr", "4c", 0, 0.1029, 0.25], ["Zn", "4c", 0, 0.3258, 0.25], ["Si", "4c", 0, 0.4649, 0.25], ["Si", "4c", 0, 0.7527, 0.25]], "relaxed_in": "r²SCAN", "starting_structure": "a calculated one from the Alexandria database"}, "values": {"unscreened_plasma_energy_of_free_electrons_eV": 4.71, "least_unscreened_plasma_energy_over_polarisations_eV": 2.08, "polarisation_of_plasmon_and_onset": "along a", "lowest_plasmon_eV": 13.71, "interband_onset_eV": null, "reflectance_percent": {"450 nm": 43, "550 nm": 49, "633 nm": 54, "650 nm": 55}, "permittivity_at_633_nm": {"ε1": 1.6, "ε2": 14}, "dip_in_reflectance": {"wavelength_nm": 460, "reflectance_percent": 43}, "interband_ε2": {"0.5 eV": 28, "0.75 eV": 21, "1 eV": 20, "1.25 eV": 15, "1.5 eV": 15, "2 eV": 13, "3 eV": 14, "5 eV": 8.5}, "colour_CIELAB": {"L*": 76, "a*": 2, "b*": 7, "C*": 7}, "sunlight_absorbed_by_an_opaque_piece_percent": 44, "daylight_through_a_10_nm_film_percent": 33, "width_of_hyperbolic_range_eV": 0.67, "absorption_of_a_small_sphere_in_water_um2_per_um3": {"400 to 700 nm": 17, "700 to 1350 nm": 4.9}, "mean_interband_ε2_from_800_to_2500_nm": 19}, "ground_state": {"method": "r²SCAN", "program": "dft", "energy_above_hull_meV_per_atom": 69, "magnetic_order": "none"}, "notes_on_the_results": {"notes": ["The free electrons' plasma energy is 4.71 eV (5.7 along a, 2.1 along b and 5.4 along c). The plasmon is given for light polarised along a, where the crystal conducts best. That polarisation's ε₁ first rises through zero at 2.67 eV, but with an ε₂ of 8.2 that is too damped to count as a plasmon. The lowest zero that is sharp, or has little loss, is the plasmon at 13.71 eV.", "Up to 8 eV, the mean ε₂ of the transitions between bands has a local peak of 18 at 3.4 eV. For light polarised along a, the ε₂ of the transitions between bands is already over 1 at 0.3 eV, the lowest energy that is looked at, so no onset is given. A clear window, in which it stays under 1 just above the plasmon, is looked for only where the plasmon lies under 5 eV.", "At 633 nm, by axis, ε is −6.5 + 8.2i along a, 15 + 14i along b and −4.1 + 18i along c. Depending on the polarisation, it reflects 61% along a, 44% along b and 57% along c, a contrast of 17 points.", "The absorption of a small sphere of it in water has no strong, clear peak between 0.5 and 5 eV, but rises to 61 μm² per μm³ by 5 eV. The sphere's plasmon needs ε₁ near −3.5 and a small ε₂.", "From 1.22 eV to 1.89 eV the crystal is hyperbolic: ε₁ is negative for one polarisation and positive for another, and in both larger in size than ε₂. The loss matters least at 1.68 eV, where ε is −15 + 8.9i along a, 16 + 11i along b and 1.5 + 27i along c. Its lower end is set by the negative ε₁, and just beyond it ε is −29 + 30i along a. Its upper end is set by the negative ε₁, and just beyond it ε is −7.7 + 7.9i along a. The next widest such range is from 0.61 to 1.05 eV."]}, "run_times": {"this_property": ["r²SCAN single point with independent-particle optics (8 atoms, 384 k-points, 192-point k-mesh for the optics, 90 bands, k·p interpolation between the k-points): 66 s on 4 vCPUs (AMD EPYC)."]}}